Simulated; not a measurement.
{"formula": "MnZr2S4", "space_group": "C2/m", "property": "altermagnetism and spin splitting", "method": {"name": "r²SCAN", "program": "dft", "known_error": "Its classing of a given order agreed with a second analysis for all 137 antiferromagnets in our tests, so it is as sure as the calculated order and structure."}, "notes": ["The remaining notes are on the crystal's structure and ground state.", "Without a U, r²SCAN can turn an insulating sulfide or selenide with moments into a metal, as r²SCAN did GaV₄S₈ in our tests, though most such metals had no gap in HSE06 either.", "r²SCAN can give a metal moments that are too large, or that the real one lacks, and can choose the wrong order."], "caution": "The crystal's structure or ground state is in some doubt; see the notes after the results.", "structure": {"cell": {"a": 13.669, "b": 3.607, "c": 6.259, "beta": 116.86}, "sites": [["Mn", "2a", 0, 0, 0], ["Zr", "4i", 0.2557, 0, 0.2466], ["S", "4i", 0.1202, 0, 0.7943], ["S", "4i", 0.375, 0, 0.7121]], "relaxed_in": "r²SCAN", "starting_structure": "a calculated one from the Alexandria database"}, "values": {"is_altermagnet": false, "largest_spin_moment_within_a_sphere_μB": 4.06}, "ground_state": {"method": "r²SCAN", "program": "dft", "energy_above_hull_meV_per_atom": 30, "magnetic_order": "antiferromagnetic"}, "notes_on_the_results": {"notes": ["In the calculated order, spins are parallel out to 3.61 Å, and opposed in all of the Mn–Mn pairs at 6.26 Å and in none at 7.07 Å. The real crystal's pattern can be another.", "It isn't an altermagnet, since a translation takes one spin's atoms to the other's, which makes the two spins' bands the same at every k-point. None of the orders that were searched is one.", "The remaining notes are on the crystal's structure and ground state.", "Learned potentials relaxed some other structures of this formula and put them higher, and DFT didn't calculate them, so one may still be lower."]}}